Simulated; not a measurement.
{"formula": "Pd2CuGa8", "space_group": "C2/m", "property": "plasma frequency and Fermi velocity", "method": {"name": "r²SCAN", "program": "The DFT code and BoltzTraP2 26.3.1", "known_error": "In our tests on 28 metals, its plasma frequencies missed the measured ones by 13% in the median and were mostly too high, most of all in the magnets Fe and FeSn, at 1.7 and 2.6 times the measured."}, "notes": ["BoltzTraP2 interpolated the bands from 2269 irreducible k-points. The sums over the Fermi surface are at 300 K, without spin–orbit coupling. The plasma frequency is Drude's, unscreened. All electrons are taken to have one mean free path λ, which isn't calculated. Correlations that make electrons heavier are left out."], "structure": {"cell": {"a": 12.238, "b": 4.275, "c": 9.164, "beta": 128.8}, "sites": [["Pd", "4i", 0.0724, 0, 0.7872], ["Cu", "2a", 0, 0, 0], ["Ga", "4i", 0.1412, 0, 0.5848], ["Ga", "4i", 0.1999, 0, 0.3625], ["Ga", "4i", 0.2759, 0, 0.1484], ["Ga", "4i", 0.4966, 0, 0.8514]], "relaxed_in": "r²SCAN", "starting_structure": "a calculated one from the Alexandria database"}, "values": {"plasma_frequency_eV": 5.22, "rms_fermi_velocity_1e5_m_per_s": 8.63, "resistivity_times_mean_free_path_1e-16_ohm_m2": 16.6, "lowest_plasma_frequency_eV": 4.11, "highest_plasma_frequency_eV": 6.08, "resistivity_times_mean_free_path_along_best_axis_1e-16_ohm_m2": 12.8, "resistivity_times_mean_free_path_along_worst_axis_1e-16_ohm_m2": 24.7}, "ground_state": {"method": "r²SCAN", "program": "dft", "energy_above_hull_meV_per_atom": 59, "magnetic_order": "none"}, "notes_on_the_results": {"notes": ["The plasma frequency is 6.08 eV along b, 5.28 at 8° from c and 4.11 at 8° from the normal to the bc plane, with a root mean square of 5.22. On their own k-mesh, these sums have 0.24 states per eV and atom at the Fermi level.", "The resistivity times λ is 12.8 × 10⁻¹⁶ Ω m² along b, 16.0 at 7° from c and 24.7 at 7° from the normal to the bc plane, with a harmonic mean of 16.6."]}, "run_times": {"this_property": ["r²SCAN single point with band energies, 8 runs (11 atoms, 240 k-points): from 13 s (bands at 128 k-points) to 40 s (bands at 1,134 k-points) on 16 vCPUs (AMD EPYC), summing to 3.6 min.", "BoltzTraP2, band interpolation and Boltzmann transport, 4 runs (11 atoms, 6 bands): from 10 s (300 irreducible k-points) to 25 s (2,269 irreducible k-points) on 4 vCPUs (Intel Xeon), summing to 57 s.", "Together these used 61 vCPU-minutes."]}}